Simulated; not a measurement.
{"step": "Al(CH3)2Cl* → Al(CH3)Cl* + CH3*", "face": "η₂-CuAl(001)", "about": "Part of a network of reactions for the thermal atomic layer deposition of CuAl on itself. The slab was cut from the crystal at rev-vdW-DF2's lattice (a = 12.064, b = 4.085, c = 6.914 Å), and is 11.3 Å thick, with its lowest 70% of atoms held and Al and Cu outermost. That cell is monoclinic, with β = 124.9°. In rev-vdW-DF2 it had the lowest surface energy of 43 endings of 6 low-index faces that aren't polar, each in its smallest cell, at chemical potentials midway between those of the film's equilibria with its two neighbouring solids. In rev-vdW-DF2's tests of this slab with Cl, CO and an adatom, a finer k-mesh than the energies' moved an energy of adsorption by up to 0.02 eV (1.6%), a wider cell (where the site was the same) by 0.01 eV (1.1%), and more held layers by 0.05 eV (3.6%), where the percentages are of those energies' mean size. The film is taken to be this form of the crystal, though it may grow in another, or be amorphous.", "method": "Plane-wave PAW DFT in our DFT code. rev-vdW-DF2 made the structures and vibrations, from starts that learned potentials proposed, and r²SCAN+rVV10, optB88-vdW and RPBE are single points on those structures. optB88-vdW is close kin to rev-vdW-DF2, so their agreement shows little, and RPBE has no dispersion, so it binds large fragments too weakly. A star marks what is adsorbed. Each fragment is alone in its cell on a clean face, where a film that grows is crowded and rough. Energies are electronic, with no zero-point energy unless they say so. The slab is Al60Cu55, with its lowest 80 atoms held, in a cell of 1.23 nm² by 30 Å, with a dipole correction. Its k-mesh is 2×2 shifted for structures and 3×3 shifted for energies, which are extrapolated from a Gaussian smearing of 0.2 eV. Each energy had a search for lower electronic states. rev-vdW-DF2's also tested for a magnet, and the other methods have spin only where it found one. Wavenumbers are with the slab held still, so by the reduced mass the stretch of a bond to one of its atoms is too low, by up to about half where that atom is much the lighter. Reactants and products are each at their lowest found, and apart, from runs that aren't among those timed here. For a metal complex that any cycle doses, a whole silane, H2, O2, O3 and N2O, that is only among the forms in which it lands from the gas. Free molecules and solids were relaxed in rev-vdW-DF2 too, in cells and meshes of their own, and each method has one cutoff for them and the slab. Atoms count as bonded within 1.22 times the sum of their covalent radii plus 0.1 Å, and hollows of different stacking aren't told apart.", "search": "The learned potential PET-MAD began 18 scans and 40 guesses with the bonds half made, and refined the lowest, which it also tried at 24 other places. Another learned potential climbed from 32 copies of the lowest tops. DFT tried 4 of the lowest paths, and a lower one may exist. Moves between sites and conformers are taken to be faster than the step. One calculator jumped between all these structures, which is the likely cause of any warning on its trajectory's energy.", "known_errors": ["Against 15 barriers of small molecules on Ru, Rh, Ir and NiAl, derived from measurements (three are those of functionals that match molecular beams, one of them RPBE), the mean absolute error was 0.41 eV (46% of the mean size) in rev-vdW-DF2, 0.50 (55%) in r²SCAN+rVV10, 0.35 (39%) in optB88-vdW and 0.16 (18%) in RPBE. On average rev-vdW-DF2 put the 7 from the gas 0.56 eV (77%) too low, the 5 splittings on the surface 0.29 eV (31%) too low and the 3 recombinations 0.28 eV (22%) too high. In rev-vdW-DF2, 29 differences between them of over 0.2 eV (0.87 on average) were 58% off, and 86% had the right sign. So rev-vdW-DF2 missed our pass mark (0.2 eV and 25%, with differences under 50% off and 85% right in sign). RPBE met it. Trends between faces are barely tested. No measured case had a halogen, a precursor or a large ligand, or was on Mo or a silicide.", "In all 26 whole reactions that were checked against tabulated enthalpies (of metal halides, carbonyls and RuO₄), all four methods put the way from the gaseous precursor to the film too far uphill, by a mean 1.6 to 1.9 eV a molecule (47% to 57% of the mean size). Their spread doesn't show this error, and how it's shared among the steps is unknown.", "A random 162 steps were searched again on PET-MAD alone, about three times as hard and from another seed. In rev-vdW-DF2 its top was over 0.1 eV lower (about 14% of a typical barrier) in 24, and that much higher in 11. Only 10 of the lower ones were converged saddles that lead to the products, and those were at most 0.5 eV lower.", "As a test of the program alone, VASP made r²SCAN+rVV10 single points on the same structures for 1099 steps of smaller fragments without spin. Its barriers differed from our DFT code's by a mean 0.004 eV (0.6% of their mean size), and by at most 0.03."], "outcome": "The top is a saddle that was converged on DFT's forces, with a negative curvature along its mode. DFT relaxations from its two sides gave the structures before and after it. Those could stop at 0.05 eV/Å, so either may be a shelf and no true minimum.", "top_above_the_reactants_eV": {"r²SCAN+rVV10": 0.65, "optB88-vdW": 0.54, "RPBE": 0.59}, "top_above_the_free_molecule_eV": {"r²SCAN+rVV10": -1.18, "optB88-vdW": -1.11, "RPBE": -0.18, "signs": "agree"}, "reaction_energy_eV": {"rev-vdW-DF2": -0.12, "r²SCAN+rVV10": 0.09, "optB88-vdW": -0.2, "RPBE": -0.18, "range": "0.29 eV, 197% of their mean size (0.29 eV without RPBE)", "signs": "differ"}, "rates": {"about": "By transition-state theory, at kT/h over the highest in free energy of the top and the two sides, with no tunnelling, diffusion or count of equivalent paths. Where two fragments meet, a constant is per site, and is to be multiplied by both coverages. The adsorbate's atoms vibrate harmonically on a rigid slab, with imaginary modes and those under 50 cm⁻¹ raised to that, which understates the entropy of what is loosely bound.", "°C": [200, 300, 400], "forward": {"rev-vdW-DF2_zero_point_change_to_the_top_eV": -0.02, "rev-vdW-DF2_prefactor_over_the_top_at_300_°C_per_s": "6.1e+12", "log10_rate_constant_per_s": {"rev-vdW-DF2": [7.1, 8.1, 8.8], "r²SCAN+rVV10": [6.0, 7.2, 8.0], "optB88-vdW": [7.2, 8.2, 8.9], "RPBE": [6.7, 7.8, 8.5], "range": [1.2, 1.0, 0.9], "range_without_RPBE": [1.2, 1.0, 0.9]}}, "backward": {"rev-vdW-DF2_zero_point_change_to_the_top_eV": -0.01, "rev-vdW-DF2_prefactor_over_the_top_at_300_°C_per_s": "8.8e+11", "log10_rate_constant_per_s": {"rev-vdW-DF2": [4.8, 6.1, 6.9], "r²SCAN+rVV10": [6.0, 7.1, 7.8], "optB88-vdW": [4.2, 5.6, 6.5], "RPBE": [3.8, 5.3, 6.2], "range": [2.2, 1.8, 1.6], "range_without_RPBE": [1.8, 1.5, 1.3]}}, "from_the_gas": {"about": "Of an ideal gas that is trapped at every collision, and then either leaves or takes this step, on 15 sites a nm².", "collisions_per_site_and_s_at_10_Pa": [8400.0, 7600.0, 7000.0], "log10_chance_per_collision": {"rev-vdW-DF2": [0.0, 0.0, 0.0], "r²SCAN+rVV10": [0.0, 0.0, 0.0], "optB88-vdW": [0.0, 0.0, 0.0], "RPBE": [-3.9, -4.1, -4.2], "range": [3.9, 4.1, 4.2], "range_without_RPBE": [0.0, 0.0, 0.0]}}}, "in_rev-vdW-DF2": {"apart": {"Al(CH3)2Cl*": "Al to 2 Al and 1 Cu; C to 1 Al; Cl to 1 Al", "Al(CH3)Cl*": "Al to 2 Al and 1 Cu; Cl to 1 Al", "CH3*": "C to 1 Al"}, "along_the_path": {"before": {"eV_against_the_top_on_the_structures_mesh": -0.14, "parting_Al1–C6_Å": 2.1, "bonded": "Al to 3 Al and 2 Cu; C to 1 Al; Cl to 1 Al"}, "top": {"eV_against_the_top_on_the_structures_mesh": 0.0, "parting_Al1–C6_Å": 2.6, "bonded": "Al to 2 Al and 1 Cu; C to 1 Al; Cl to 1 Al"}, "after": {"eV_against_the_top_on_the_structures_mesh": -0.18, "parting_Al1–C6_Å": 3.56, "bonded": "Al to 1 Al and 1 Cu; C to 1 Al; Cl to 1 Al"}}, "at_the_top": {"bonds_to_the_slab_Å": {"Al1–Cu(s)": [2.49], "Al1–Al(s)": [2.8, 2.96], "C6–Al(s)": [2.06], "Cl10–Al(s)": [2.36]}, "own_bonds_Å": {"Al1–C2": 1.97, "Al1–Cl10": 2.34}, "bader_charge_e": -0.64, "bader_charges_e": {"Al1": 1.71, "C2": -0.7, "C6": -0.76, "Cl10": -0.88}, "work_function_eV": {"clean": 4.09, "with_it": 4.09}, "d_band_centre_of_the_bonded_atoms_when_clean_eV": -3.45, "largest_move_of_a_slab_atom_Å": 0.56, "wavenumbers_cm-1": "109i 57 78 88 100 117 141 149 179 193 234 299 410 584 603 613 636 659 1169 1217 1358 1393 1399 1413 2875 2920 2927 3001 3002 3013", "structure_Å": "Al1 0.00 0.00 2.02; C2 -0.88 -0.15 3.77; H3 -1.29 -1.17 3.87; H4 -1.73 0.55 3.86; H5 -0.20 0.02 4.62; C6 1.19 2.30 2.31; H7 2.19 2.21 2.77; H8 0.51 1.77 3.02; H9 0.83 3.34 2.43; Cl10 2.19 -0.74 2.39; Cu(s) -0.63 -1.34 0.02; Al(s) -1.72 0.92 0.01; Al(s) 1.89 -1.21 0.10; Al(s) 1.54 2.42 0.29"}}, "run_times": ["a search for a fragment's poses with the learned potential PET-MAD (125 atoms): 1,833 s on 16 vCPUs (Intel Xeon).", "a search for a step's saddles with the learned potential PET-MAD (125 atoms): 2,378 s on 16 vCPUs (Intel Xeon).", "rev-vdW-DF2 search for a saddle and its ends in our DFT code, with the learned potential PET-MAD choosing the steps, 2 runs (125 atoms): 1,156 to 4,322 s each on 16 vCPUs (AMD EPYC, Intel Xeon).", "rev-vdW-DF2 relaxation of a slab in our DFT code (115 atoms): 109 s on 16 vCPUs (Intel Xeon).", "rev-vdW-DF2 single point on a slab in our DFT code, with a search for lower electronic states, 3 runs (115 to 125 atoms): 36 to 812 s each on 16 vCPUs (AMD EPYC, Intel Xeon).", "r²SCAN+rVV10 single point on a slab in our DFT code, with a search for lower electronic states, 2 runs (115 to 125 atoms): 228 to 476 s each on 16 vCPUs (AMD EPYC).", "optB88-vdW single point on a slab in our DFT code, with a search for lower electronic states, 2 runs (115 to 125 atoms): 90 to 135 s each on 16 vCPUs (AMD EPYC, Intel Xeon).", "RPBE single point on a slab in our DFT code, with a search for lower electronic states, 2 runs (115 to 125 atoms): 85 to 138 s each on 16 vCPUs (AMD EPYC, Intel Xeon).", "searches for saddles and their ends with a learned potential, and not DFT (125 atoms): 37 s on one shared H100.", "rev-vdW-DF2 force constants of an adsorbate by finite differences in our DFT code, 2 runs (125 atoms): 1,069 to 1,620 s each on 16 vCPUs (AMD EPYC, Intel Xeon)."]}